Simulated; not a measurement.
{"formula": "Ba19In9N9", "space_group": "C2/m", "property": "orbital make-up of the electronic states", "method": {"name": "r²SCAN+rVV10, with Löwdin's projections of the states", "program": "our DFT code", "known_error": "In our tests on 61 crystals, our DFT code and VASP agreed within 0.05 eV on a centre and 1 point on a share nine times in ten, but another choice of orbitals often changes a share by 10 to 60% of itself, and typically moves a centre by 0.1 eV, or by 0.3 for an early metal's d and 0.7 for a metal's p."}, "notes": ["Our DFT code projects the states on free atoms' orbitals, made orthogonal by Löwdin's method, and our own script averages over energy, so counts and shares are approximate.", "A shell's centre is the mean energy of the middle 80% of its filled states, over all its element's atoms, and its marks are the means around their 10% and 90% points. Its count includes its share of the bonds, so a formally empty shell has one too.", "What a shell has below the lowest energy that is counted, as in the 2s bands of N, O and F, is left out, so its count can be short.", "Energies are from the Fermi level, and states are counted down to −12 eV, or −17 for Ba 5p and In 5s. A shell may have gaps between its marks, so its centre is a mean and needn't be a level. Weight in a distant band can pull a mark far out, and the centre too.", "Densities of states are of both spins, and are converged to about 5%, except beside narrow peaks and in dips. Those at the Fermi level are averaged over about 0.1 eV, so beside a steep edge they take in its tail.", "The rest of the states lies in shells that aren't named, such as most elements' outer s, or in no orbital, as between the atoms. Most metals' empty p shells aren't projected on, so their neighbours' counts and shares take in part of that weight.", "The empty d shell of Ba is projected on for the shares, and not for the counts.", "The d shell of Ba is wide enough to take in part of the neighbours' states, so its weight at the Fermi level can be too high.", "These states are calculated without spin–orbit coupling, which would split Ba 5p and In 5p."], "caution": "The crystal's structure or ground state is in some doubt; see the notes after the results.", "structure": {"cell": {"a": 57.218, "b": 7.945, "c": 10.031, "beta": 97.13}, "sites": [["Ba", "4g", 0, 0.2301, 0], ["Ba", "4i", 0.0245, 0, 0.3697], ["Ba", "4i", 0.0595, 0, 0.8624], ["Ba", "4i", 0.1151, 0, 0.3198], ["Ba", "4i", 0.1419, 0, 0.6861], ["Ba", "4i", 0.1724, 0, 0.198], ["Ba", "4i", 0.212, 0, 0.6329], ["Ba", "4i", 0.2484, 0, -0.0002], ["Ba", "4i", 0.2865, 0, 0.3559], ["Ba", "8j", 0.0641, 0.2264, 0.1814], ["Ba", "8j", 0.082, 0.2417, 0.5723], ["Ba", "8j", 0.1184, 0.2251, 0.9542], ["Ba", "8j", 0.1909, 0.2386, 0.938], ["Ba", "8j", 0.232, 0.246, 0.32], ["In", "4i", 0.3332, 0, 0.7881], ["In", "4i", 0.3617, 0, 0.3568], ["In", "4i", 0.3815, 0, 0.6734], ["In", "4i", 0.4448, 0, 0.1418], ["In", "4i", 0.4766, 0, 0.6056], ["In", "8j", 0.0227, 0.3112, 0.66], ["In", "8j", 0.1627, 0.3008, 0.4559], ["N", "4i", 0.0294, 0, 0.104], ["N", "4i", 0.0724, 0, 0.3897], ["N", "4i", 0.0932, 0, 0.0813], ["N", "4i", 0.0983, 0, 0.7339], ["N", "4i", 0.1538, 0, 0.939], ["N", "4i", 0.2104, 0, 0.1083], ["N", "4i", 0.2465, 0, 0.4856], ["N", "8j", 0.2275, 0.245, 0.8045]], "relaxed_in": "r²SCAN+rVV10", "starting_structure": "a measured one from the Crystallography Open Database"}, "values": {"filled_shells": {"Ba 5p": {"electrons_per_atom": 5.9, "centre_eV": -13.04, "lower_mark_eV": -14.2, "upper_mark_eV": -11.7}, "In 5s": {"electrons_per_atom": 1.4, "centre_eV": -4.64, "lower_mark_eV": -7.6, "upper_mark_eV": -1.8}, "In 5p": {"electrons_per_atom": 2.3, "centre_eV": -1.4, "lower_mark_eV": -5.1, "upper_mark_eV": -0.2}, "N 2p": {"electrons_per_atom": 4.7, "centre_eV": -1.14, "lower_mark_eV": -1.7, "upper_mark_eV": -0.5}}, "states_at_the_fermi_level_per_eV_per_atom": 0.31, "mean_states_per_eV_per_atom_in_ranges_from_the_fermi_level": {"−1.5 to 0 eV": 1.05, "−0.3 to 0 eV": 0.54, "0 to 0.3 eV": 0.17, "0 to 1.5 eV": 0.26}, "shares_at_the_fermi_level_percent": {"In 5p": 51, "N 2p": 20, "Ba 5d": 19, "In 5s": 3, "the rest": 7}, "states_at_the_fermi_level_per_eV_per_atom_of_its_element": {"Ba 5d": 0.12, "In 5s": 0.038, "In 5p": 0.66, "N 2p": 0.25}}, "ground_state": {"method": "r²SCAN+rVV10", "program": "our DFT code", "energy_above_hull_meV_per_atom": 8, "magnetic_order": "none"}, "notes_on_the_results": {"notes": ["Within 1.5 eV of the Fermi level the density of states, per eV and atom and averaged over about 0.1 eV, is highest (1.45) at −1.45 eV. It stays above half of that from −1.78 to −0.28 eV, which reaches beyond those 1.5 eV. Within 1.5 eV of the Fermi level it is lowest (0.072) at +0.35 eV.", "The remaining notes are on the crystal's structure and ground state.", "Learned potentials relaxed some other structures of this formula and put them higher, and DFT didn't calculate them, so one may still be lower."]}, "run_times": {"this_property": ["Our DFT code, r²SCAN+rVV10 single point with density of states, 2 runs (74 atoms, 100 k-points, 567-point k-mesh for the density of states): 39 to 70 min each on 32 vCPUs (Intel Xeon).", "Of these, the runs added for the analysis of the shells (methods run: r²SCAN+rVV10) used 21 vCPU-hours.", "Of these, the runs added for the analysis of the Fermi level (methods run: r²SCAN+rVV10) used 37 vCPU-hours.", "A calculation may also rest on runs that weren't added for it."]}}